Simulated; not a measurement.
{"formula": "Sr4Y2Fe6O15", "space_group": "Fmm2", "property": "refractive index and optical absorption", "method": {"name": "r²SCAN+U by independent particles, moved to HSE06's gap, without excitons, local fields, phonons or spin–orbit coupling", "program": "dft", "known_error": "We have no test on magnets, and in our tests on 54 other crystals with direct gaps over 1.2 eV, it missed the refractive index measured below the gap by 3% on average."}, "notes": ["In a magnet one shift for all transitions is crude, and those within an ion's own shell, which colour many such crystals, are missing.", "The onsets share the error of HSE06's gap. In our tests on 44 magnetic insulators of 3d metals, HSE06 missed the measured gap, mostly an edge of absorption, by 0.7 eV on average, and was usually too wide.", "The remaining notes are on the crystal's structure and ground state.", "In our tests on oxides, the gap in r²SCAN with a U missed measured ones by 0.5 eV on average, and was about as often too wide as too narrow.", "r²SCAN+U can choose the wrong magnetic order, or give one to a crystal that really has none.", "With a U, an order of the d orbitals can distort a crystal far more than it really does."], "caution": "The crystal's structure or ground state is in some doubt; see the notes after the results.", "structure": {"cell": {"a": 7.597, "b": 7.726, "c": 23.801}, "sites": [["Sr", "8c", 0, 0.2306, 0], ["Sr", "8c", 0, 0.2329, 0.1568], ["Y", "8c", 0, 0.2493, 0.3294], ["Fe", "8d", 0.2444, 0, 0.4107], ["Fe", "8d", 0.2445, 0, 0.5773], ["Fe", "8d", 0.245, 0, 0.7482], ["O", "4a", 0, 0, 0.0814], ["O", "4a", 0, 0, 0.2661], ["O", "4a", 0, 0, 0.383], ["O", "4a", 0, 0, 0.7776], ["O", "4a", 0, 0, 0.8964], ["O", "8b", 0.25, 0.25, 0.0775], ["O", "8b", 0.25, 0.25, 0.2704], ["O", "8b", 0.25, 0.25, 0.3892], ["O", "8d", 0.2244, 0, 0.4882], ["O", "8d", 0.2279, 0, 0.671]], "relaxed_in": "r²SCAN+U (U = 2.5 eV on Fe)", "starting_structure": "a calculated one from the Materials Project"}, "values": {"refractive_index_at_long_wavelengths": 2.2, "electronic_permittivity": 4.84, "refractive_index_at_589_nm": 2.23, "refractive_index_at_589_nm_by_polarisation": {"along a": 2.32, "along b": 2.24, "along c": 2.17}, "birefringence_at_long_wavelengths": 0.153, "birefringence_at_589_nm": 0.154, "abbe_number": null, "onset_of_direct_absorption_at_1_per_μm_eV": 1.54, "onset_above_band_gap_eV": 0.1, "onset_of_direct_absorption_at_10_per_μm_eV": 2.45, "direct_absorption_at_589_nm_per_μm": 4.2, "efficiency_of_an_ideal_solar_cell_0.5_μm_thick_by_direct_absorption_percent": 27.9}, "ground_state": {"method": "r²SCAN+U", "program": "dft", "energy_above_hull_meV_per_atom": 63, "magnetic_order": "antiferromagnetic"}, "notes_on_the_results": {"notes": ["Every transition is moved up by 0.52 eV, which makes the least direct gap 1.51 eV, as in HSE06. The band gap in HSE06 is 1.44 eV, and without phonons nothing is absorbed between the two. The calculated cell is nearly 2 copies of a smaller one, whose bands it folds together, so the least direct gap here may be an indirect gap of that smaller cell.", "The transition across r²SCAN+U's least direct gap, at Γ in this cell's folded zone, is weak: its Kane energy 2|p|²/m is 0.08 eV, as a mean over polarisations (0.01 along a, 0.00 along b and 0.23 along c). The first transition at that point whose mean Kane energy is 1 eV or more lies 2.62 eV higher.", "Some polarisation reaches 1 per μm at 1.51 eV, and at 2.38 eV all of them do, a spread of 0.88 eV. By axis, it is first reached at 1.69 eV along a, 2.38 eV along b and 1.51 eV along c.", "Up to 9 eV, the mean ε₂, smoothed by 0.1 eV, has peaks of 1.3 at 2.5 eV and 3.7 at 5.0 eV.", "Light of 589 nm lies above the direct gap, so the index there is the real part of a complex one, which we haven't tested and which can change fast with the wavelength. The mean index doesn't rise from 656 nm to 486, where it is 2.35 and 2.21, so it has no Abbe number.", "Sunlight (AM1.5G) offers 31.1 mA/cm² above the band gap of 1.44 eV, of which a film 500 nm thick on a mirror, with no reflection at its front, absorbs 26.5 by direct transitions. With only the radiative loss of a perfect absorber with that gap, a film's efficiency would be 27.9%.", "The remaining notes are on the crystal's structure and ground state.", "The crystal's structure is within 0.1 Å of space group Fmmm.", "The crystal's relaxation began in space group Fmmm with 27 atoms in the primitive cell, and didn't keep that symmetry.", "The lowest calculated mixture of competing phases rests on the fitted energy of Fe, with which that metal's compounds are usually off by 0.1 eV for each of its atoms, and seldom by over 0.3. Alloys and other metal-rich compounds of Fe are left out in r²SCAN+U, and one of them might lower the mixture."]}, "run_times": {"this_property": ["HSE06 single point with band energies (27 atoms, 30 k-points, bands at 5 k-points, spin-polarised): 2.7 min on 16 vCPUs (AMD EPYC).", "r²SCAN+U single point with independent-particle optics (27 atoms, 120 k-points, 60-point k-mesh for the optics, 261 bands, k·p interpolation between the k-points, spin-polarised): 2.8 min on 16 vCPUs (AMD EPYC).", "r²SCAN+U single point with independent-particle optics (27 atoms, 120 k-points, 1 k-point for the optics, 95 empty bands, spin-polarised): 2.8 min on 16 vCPUs (AMD EPYC).", "Together these used 2.2 vCPU-hours."]}}